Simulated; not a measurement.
{"formula": "BiFe2ScO6", "space_group": "R3", "property": "band gap", "method": {"name": "HSE06, without phonons or spin–orbit coupling, but for the values that name the coupling", "program": "our DFT code", "known_error": "In our tests on 44 magnetic insulators of 3d metals, HSE06 missed the measured gap, mostly an edge of absorption, by 0.7 eV on average, and was usually too wide."}, "notes": ["The least direct gap is taken within one spin.", "Excitations within a partly filled d shell can absorb light far below this gap.", "That is with the moments along c, and is only an estimate, since a magnet's band edges may be other states in the two methods.", "Coordinates of k are in the reciprocal axes of the conventional cell.", "The remaining notes are on the crystal's structure and ground state.", "r²SCAN+U can choose the wrong magnetic order, or give one to a crystal that really has none."], "structure": {"cell": {"a": 5.388, "c": 13.927}, "sites": [["Bi", "3a", 0, 0, 0], ["Fe", "3a", 0, 0, 0.2227], ["Fe", "3a", 0, 0, 0.7259], ["Sc", "3a", 0, 0, 0.5132], ["O", "9b", 0.0439, 0.6947, 0.7911], ["O", "9b", 0.0958, 0.3546, 0.2891]], "relaxed_in": "r²SCAN+U (U = 2.5 eV on Fe)", "starting_structure": "a calculated one from the Alexandria database"}, "values": {"band_gap_eV": 3.05, "gap_type": "between opposite spins", "valence_top_at": "zone-boundary point k = (0, 0, 1.5)", "conduction_bottom_at": "zone-boundary point k = (0, 0, 1.5)", "least_direct_gap_eV": 3.21, "least_direct_gap_at": "zone-boundary point k = (0, 0, 1.5)", "band_gap_with_spin_orbit_eV": 2.98, "sizes_of_the_largest_moments_within_atomic_spheres_μB": {"Fe": 3.98}}, "ground_state": {"method": "r²SCAN+U", "program": "our DFT code", "energy_above_hull_meV_per_atom": 56, "band_gap_eV": 2.29, "band_gap_with_spin_orbit_eV": 2.22, "magnetic_order": "ferrimagnetic"}, "repeats": [{"of": "a hybrid functional", "report": ["VASP repeated HSE06 on the ground state's structure, at the same band edges, and found a gap of 3.06 eV. It ran on a coarse k-mesh. Its gap is corrected by the change in our DFT code's from that mesh to a finer one, which is under 0.01 eV and is included in that figure.", "Moments in HSE06: Fe1 3.93 (3.88 before), Fe2 3.98 (3.92 before) μB, with a net moment of 0.00 μB per formula unit."], "run_times": {"this_calculation": ["Our DFT code, HSE06 single point with band energies (10 atoms, 3×3×3 k-mesh, bands at 1 k-point, spin-polarised): 13 s on 16 vCPUs (AMD EPYC)."]}}], "notes_on_the_results": {"notes": ["The valence top is in the spin of the negative moments, and the conduction bottom in the other.", "The gap with spin–orbit coupling is HSE06's, less the 0.07 eV that the coupling takes from the gap in r²SCAN+U on this structure.", "The remaining notes are on the crystal's structure and ground state.", "Its opposed Fe moments are equal, as in an antiferromagnet, and it counts as ferrimagnetic only because no symmetry relates their sites."]}, "run_times": {"this_property": ["Our DFT code, HSE06 single point with band energies (10 atoms, 4×4×4 k-mesh, bands at 3 k-points, spin-polarised): 30 s on 16 vCPUs (AMD EPYC)."]}}